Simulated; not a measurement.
{"formula": "LaSi3N5", "space_group": "P2_12_12_1", "property": "a calculation that gave no result", "of": {"calculation": "a search for hops in a learned potential", "settings": {"ion": "La", "by": "interstitial"}}, "method": {"name": "a search for hops in a learned potential, for the crystal as relaxed in r²SCAN", "program": "UPET 0.3.1, and the DFT code"}, "notes": ["The remaining notes are on the crystal's structure and ground state.", "The gap in r²SCAN is typically 20 to 30% too narrow, by our tests."], "structure": {"cell": {"a": 4.813, "b": 7.849, "c": 11.308}, "sites": [["La", "4a", 0.0033, 0.0592, 0.1686], ["Si", "4a", 0.0092, 0.1624, 0.8404], ["Si", "4a", 0.0194, 0.2935, 0.5834], ["Si", "4a", 0.0184, 0.4676, 0.0414], ["N", "4a", 0.0387, 0.3421, 0.9218], ["N", "4a", 0.158, 0.2071, 0.7068], ["N", "4a", 0.1673, 0.3896, 0.1667], ["N", "4a", 0.1793, 0.9826, 0.9081], ["N", "4a", 0.1963, 0.6517, 0.9924]], "relaxed_in": "r²SCAN", "starting_structure": "a calculated one from the Materials Project"}, "ground_state": {"method": "r²SCAN", "program": "dft", "energy_above_hull_meV_per_atom": 0, "magnetic_order": "none"}, "notes_on_the_results": {"notes": ["No barrier is given for interstitial La, since the search in the learned potential failed to reach the saddle of a hop that may decide the barrier, and a second search, in PET-OMat, gave no sound path either. So DFT had no sound path to calculate. The search ran in the learned potential PET-MAD, in a supercell of 72 atoms that repeats every 9.2 Å, with the crystal's lattice held. The interstitial and its saddles were then relaxed again in a cell of 288 atoms (14.8 Å), whose energies are given. The potential has no notion of charge. The interstitial is at (0.06, 0.21, 0.30), with 4 N at 2.30 to 2.62 Å, 3 more N at 2.70 to 2.80 Å, 4 Si at 2.76 to 3.02 Å and 2 La at 2.86 to 3.15 Å. Energies are counted from the interstitial's lowest form. The lowest hops are one in which 2 atoms move together, by 2.76 and 1.91 Å, with its saddle at 0.66 eV; one in which 2 atoms move together, by 4.91 and 1.91 Å, at 2.06 eV; one in which 2 atoms move together, by 5.44 and 5.16 Å, at 4.33 eV; one in which 2 atoms move, but not in step, by 5.44 and 4.91 Å, at 4.87 eV (3.75 in the smaller cell); one in which 2 atoms move together, by 5.15 and 1.91 Å, at 4.89 eV in the smaller cell. A saddle that is given only for the smaller cell couldn't be followed into the larger. Of 18 candidate hops, 11 were followed to a saddle, and 5 of those proved to be several hops in a row. The search dropped 2 of the 18 beforehand, for lying over about 5 eV halfway or for sliding to another resting place. As the potential relaxes them, without DFT, the hops that it followed to a saddle cross the crystal along b at 0.66 eV, which is at best an upper limit. That figure doesn't count as a value. Halfway along, and roughly relaxed by the potential in the smaller cell, one hop whose saddle wasn't reached lies at 0.65 eV. The search broke down there, so that is no result. Its band had its highest image at 4.95 eV when given up, which is no result either. The search was then repeated with PET-OMat as the potential. As the potential relaxes them, without DFT, the hops that it followed to a saddle cross the crystal along b at 0.63 eV, which is at best an upper limit. That figure doesn't count as a value. Halfway along, and roughly relaxed by the potential in the smaller cell, one hop whose saddle wasn't reached lies at 0.83 eV. The search broke down there, so that is no result. Its band had its highest image at 14.01 eV when given up, which is no result either. Every barrier, place, length and energy here, but the perfect crystal's, comes from structures that the learned potential relaxed and DFT didn't. Fixed settings of the search for hops, unless a run says otherwise: BFGS relaxes the defect's forms to 0.015 eV/Å or for 150 steps, whichever comes first. Each hop is first relaxed halfway along, in up to 5 of the roomiest ways past the atoms in between. Only hops that may bear on a barrier, and a few more, get a band, by one of those ways. Another way gets one only if its middle lies below that band's top, so a lower way can be missed. A band starts with 5 to 9 images between its ends, and has springs of 1 eV/Å² and the improved tangent. FIRE moves it to 0.3 eV/Å or for 25 steps, and then, with its top image climbing and looser limits for the others, to 0.04 eV/Å or for 80 steps. A band that passes a resting place is split there. A top image that hasn't settled is then moved on its own, by BFGS. A hop is given up if its ends relax to other places, if over 0.12 eV/Å is left on its top image, or if an atom jumps over 2.2 Å between images. In a larger cell BFGS relaxes each form and saddle to 0.01 eV/Å or for 110 steps, with a saddle kept from moving along its unstable mode, or along its band if none is found. It counts as lost there if its fastest atom's distance to one of its 4 nearest neighbours changes by over 0.3 Å. Any band still running 120 minutes into the search is stopped, and so is any relaxation at 180 minutes. Fixed settings of the denser bands in PET-MAD: up to 12 hops that still have no saddle, and may decide the easiest path or the barrier that was asked for, get such bands from two starts, and keep the lower. Those have 7 to 35 images between their ends, whatever number the run has set, and springs of 5 eV/Å². FIRE moves them whole for up to 250 steps, and only then do their top images climb, by BFGS. They are given up 220 minutes into the search, and in this potential the search's other two limits on time are 180 minutes longer than usual. Within one search, any second potential only recalculates the energies, with no atom moved, and its figures aren't given here."]}, "run_times": {"this_calculation": ["The learned potential PET-MAD, relaxations and nudged elastic bands for an interstitial's hops, then single points of the smaller cell in PET-OMat (73 atoms, at least 11 paths, minima and saddles relaxed again with 289 atoms): 4.5 h on 16 vCPUs (AMD EPYC).", "The learned potential PET-OMat, relaxations and nudged elastic bands for an interstitial's hops, then single points of the smaller cell in PET-MAD (73 atoms, at least 11 paths, minima and saddles relaxed again with 289 atoms): 4.5 h on 16 vCPUs (AMD EPYC).", "Together these used 144 vCPU-hours."]}}